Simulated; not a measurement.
{"property": "binding energies and charge levels of a defect pair", "host": "cubic BN", "formula": "BN", "space_group": "F-43m", "defect": "an interstitial H next to an interstitial H", "symbol": "H_i–H_i", "method": "The defects' values and the gaps are calculated by DFT, and not measured. The main ones are the hybrid HSE06's, with PBE0's and r²SCAN's beside them where those were obtained. The program is the DFT code, a plane-wave PAW code, at 420 eV, with one mean-value k-point in each supercell. In every functional the cell is held at r²SCAN's lattice, and the host's sites and the distances between them are r²SCAN's. At each charge r²SCAN relaxed many starts in the small cell (sites, bonds made or broken, spins and random moves), and the best of those in the main cell. HSE06 then relaxed the best few at the charges that might be stable, with further starts where a carrier might settle on one atom. PBE0, whose gap is wider, relaxed HSE06's lowest states again. Charged cells have Kumagai and Oba's correction (Phys. Rev. B 89, 195205), by our own code, with the static permittivity. Band edges are the perfect crystal's in the same functional, a hybrid's from a coarse mesh plus r²SCAN's change to a fine one, and they aren't shifted to the measured gap. As a check of the size, r²SCAN's lowest structures were relaxed again in the large cell. There is no spin–orbit coupling, dispersion term or vibrational energy. Each run's spin is collinear and fixed. Open shells with no net spin were tried only on dangling bonds in a covalent crystal, or where some moments had turned over by themselves. Holes on separate anions were mostly tried only with parallel spins, so their net spin is undecided.", "known_error": "Against 60 measured levels of pairs, most of them in Si and none a deep one in an oxide, this method's HSE06 missed by 0.09 eV on average and by at most 0.42, so close levels or spins may be in the wrong order, and 14 of the 60 came out metastable or at or beyond a band's edge. Against 18 measured binding energies HSE06 missed by 0.21 eV on average and by at most 0.74, nearly always binding too strongly. Other functionals' values weren't checked against measurements. Levels in wide-gap oxides and nitrides are probably less sure, since they move with the share of exact exchange. The large cell moved about 95% of r²SCAN's levels and bindings by 0.09 eV or less, though it tends to move a layered host's further. Searching 61 defects again, with three times the random moves, found a lower state in HSE06 for 5 of them, by 0.2 to 0.5 eV, and at 7 of 183 stable charges.", "definitions": "The two parts are nearest neighbours of their kinds of site, and an interstitial lies beside its partner or on an atom beside it. A binding energy is the separate parts' energy less the pair's, so it's positive where they attract. At a fixed charge the parts share it in the cheapest way that their counted states allow, which may leave a hole (h⁺) or an electron (e⁻) to the crystal. At a given Fermi level each has its own stable charge, and electrons come and go at that level. A neutral defect is the lowest of its neutral state and its charged ones with their carriers given to the crystal, at the band's edge or self-trapped. Each charge has the lowest sites, shape and spin that were found for it, so a level may join states on unlike sites. Levels are thermodynamic. Stable charges, structures and unlabelled values are HSE06's. A level at or just beyond an edge is of a localised state, and may lie inside the real gap, above all where HSE06's is too narrow. Another functional's values are for the same charges, from its own valence band, and may lie outside its own gap. They're left out where no such state was obtained in it, or its lowest isn't counted. A state isn't counted if a carrier has over 30% of its weight spread on the far half of the atoms, so shallow, hydrogen-like levels are missing, and such a donor or acceptor shows as charged across the gap. Nor is one in which the host breaks down at an extreme charge, by joining its anions with more holes than the parts bring or by further atoms leaving their sites, though most that have a milder charge's shape do count, as do most pairs with v_O at +2. Such states weren't searched in full. A state's energy is its cell's less the perfect cell's, with its electrons exchanged at the valence band's top and no reservoir for its atoms. Its nearest atoms are in Å from its middle. An atom's moment is the spin in its share of the cell, which can be a neighbour's dangling bond's. A small v is a vacancy.", "notes_with_values_in_HSE06_unless_they_name_another_method": [], "band_gap_eV": {"HSE06": 5.79, "PBE0": 6.56, "r2SCAN": 5.0}, "binding_energies": {"at_fixed_charge": [{"reaction": "H_i(+1) + H_i(+1) → H_i–H_i(+2)", "binding_eV": {"HSE06": -0.39, "PBE0": -0.39, "r2SCAN": -0.41, "r2SCAN_in_the_large_cell": -0.4}}, {"reaction": "H_i(0) + H_i(0) → H_i–H_i(0)", "binding_eV": {"HSE06": 3.57, "PBE0": 3.58, "r2SCAN": 3.33, "r2SCAN_in_the_large_cell": 3.33}}], "by_fermi_level_in_HSE06": [{"fermi_level": "the valence band's top", "reaction": "H_i(+1) + H_i(+1) → H_i–H_i(+2)", "binding_eV": {"HSE06": -0.39}}, {"fermi_level": "mid-gap", "reaction": "H_i(+1) + H_i(+1) + 2 e⁻ → H_i–H_i(0)", "binding_eV": {"HSE06": 1.52}}, {"fermi_level": "the conduction band's bottom", "reaction": "H_i(-1) + H_i(-1) → H_i–H_i(0) + 2 e⁻", "binding_eV": {"HSE06": -0.09}}], "between_neutral_defects_in_HSE06": {"binding_eV": {"HSE06": 3.57}, "with_their_carriers_in_the_crystal": []}}, "stable_charges_in_HSE06": [2, 0], "charge_transition_levels": [{"transition": "(+2/0)", "above_valence_band_eV": {"HSE06": 1.94, "PBE0": 2.32, "r2SCAN": 1.38, "r2SCAN_in_the_large_cell": 1.38}, "below_conduction_band_in_HSE06_eV": 3.85}], "levels_of_metastable_charges_between": [{"transition": "(+2/+1)", "above_valence_band_eV": {"HSE06": 2.95, "r2SCAN": 2.33}, "below_conduction_band_in_HSE06_eV": 2.84}, {"transition": "(+1/0)", "above_valence_band_eV": {"HSE06": 0.93, "r2SCAN": 0.42}, "below_conduction_band_in_HSE06_eV": 4.87}], "parts_alone": {"H_i": {"stable_charges_in_HSE06": [1, 0, -1], "charge_transition_levels": [{"transition": "(+1/0)", "above_valence_band_eV": {"HSE06": 3.92, "PBE0": 4.31, "r2SCAN": 3.25, "r2SCAN_in_the_large_cell": 3.24}, "below_conduction_band_in_HSE06_eV": 1.87}, {"transition": "(0/-1)", "above_valence_band_eV": {"HSE06": 3.96, "PBE0": 4.35, "r2SCAN": 3.43, "r2SCAN_in_the_large_cell": 3.45}, "below_conduction_band_in_HSE06_eV": 1.83}]}}, "states": [{"method": "HSE06", "charge": 2, "stable_for_fermi_levels_eV": [0.0, 1.94], "net_spin_μB": 0, "structure": "One H lies between the sites, with 1 N at 1.00 Å. One H lies between the sites, with 1 N at 1.01 Å. Those two atoms are 1.58 Å apart. Of the host's other atoms, these have drawn apart: B–N from 1.56 to 2.15 Å and B–N from 1.56 to 2.20 Å.", "energy_eV": {"HSE06": -28.758}, "of_which_Kumagai_Oba_correction_eV": 1.073, "nearest_atoms": ["H -0.52 0.41 0.42", "H 0.52 -0.41 -0.42", "N 0.46 0.30 0.30", "N 0.18 -1.50 -1.51", "B -0.92 1.51 1.50", "B -0.97 -0.82 -0.83", "B 1.20 -0.59 1.32", "B 1.20 1.33 -0.60", "N 2.04 -1.48 0.35", "N 2.04 0.35 -1.49", "N -1.61 0.37 2.15", "N -1.61 2.16 0.36", "B 1.12 -2.41 -0.56", "B 1.12 -0.55 -2.41", "N -1.61 -1.47 0.32"], "next_state_found": {"method": "HSE06", "higher_by_eV": {"HSE06": 0.02}, "net_spin_μB": 0, "structure": "One H lies between the sites, with 1 N at 0.99 Å. One H lies between the sites, with 1 N at 1.00 Å. Those two atoms are 3.17 Å apart. Of the host's other atoms, these have drawn apart: B–N from 1.56 to 2.27 Å and N–B from 1.56 to 2.23 Å."}}, {"method": "HSE06", "charge": 1, "stable_for_fermi_levels_eV": null, "net_spin_μB": 1, "structure": "One H lies between the sites, with 4 B at 1.31 to 1.57 Å. One H lies between the sites, with 1 N at 0.98 Å. Those two atoms are 2.73 Å apart. Of the host's other atoms, these have drawn apart: B–N from 1.56 to 2.40 Å. Its largest moments, in μB, are 0.33 on H and 0.14 on B.", "energy_eV": {"HSE06": -25.803}, "of_which_Kumagai_Oba_correction_eV": 0.29}, {"method": "HSE06", "charge": 0, "stable_for_fermi_levels_eV": [1.94, 5.79], "net_spin_μB": 0, "structure": "One H lies between the sites, with 1 N at 0.98 Å. One H lies between the sites, with 1 B at 1.09 Å. Those two atoms are 2.55 Å apart. Of the host's other atoms, these have drawn apart: B–N from 1.56 to 2.45 Å.", "energy_eV": {"HSE06": -24.875}, "of_which_Kumagai_Oba_correction_eV": 0, "nearest_atoms": ["H 0.74 0.74 0.74", "H -0.74 -0.74 -0.74", "N 1.31 1.31 1.30", "B -0.11 -0.11 -0.11", "B 0.27 -1.59 -1.59", "B -1.59 -1.59 0.26", "B -1.59 0.27 -1.59", "N -0.65 -2.52 -0.66", "N -0.65 -0.65 -2.52", "N -2.52 -0.65 -0.66", "N -0.68 1.20 -0.69", "N 1.20 -0.68 -0.69", "N -0.68 -0.68 1.20", "B 0.28 2.12 2.11", "B 2.12 0.28 2.11", "B 2.12 2.12 0.27"]}, {"method": "HSE06", "charge": -1, "stable_for_fermi_levels_eV": null, "net_spin_μB": 1, "structure": "One H lies between the sites, with 1 B at 1.14 Å. One H lies between the sites, with 1 B at 1.21 Å and 1 N at 1.21 Å. Those two atoms are 2.36 Å apart. Of the host's other atoms, these have drawn apart: B–N from 1.56 to 2.42 Å. Its largest moments, in μB, are 0.25 on H, 0.24 on N and 0.12 on B.", "energy_eV": {"HSE06": -17.892}, "of_which_Kumagai_Oba_correction_eV": 0.218}, {"method": "HSE06", "charge": -2, "stable_for_fermi_levels_eV": null, "net_spin_μB": 0, "structure": "One H lies between the sites, with 1 B at 1.16 Å. One H lies between the sites, with 1 B at 1.08 Å. Those two atoms are 1.56 Å apart. Of the host's other atoms, these have drawn apart: N–B from 1.56 to 2.19 Å and B–N from 1.56 to 2.49 Å.", "energy_eV": {"HSE06": -12.375}, "of_which_Kumagai_Oba_correction_eV": 0.939}], "search": {"charges_tried": [-2, -1, 0, 1, 2, 3, 4], "r2SCAN_relaxations_in_the_small_cell": 353, "r2SCAN_relaxations_in_the_main_cell": 47, "HSE06_relaxations": 13}, "host_crystal": {"lattice": "relaxed in r²SCAN", "primitive_cell_Å": ["1.8048 -1.8048 0.0000", "-1.8048 0.0000 -1.8048", "1.8048 1.8048 0.0000"], "atoms_Å": ["B 0.0000 0.0000 0.0000", "N 0.9024 -0.9024 -0.9024"], "static_permittivity_in_r2SCAN_xx_yy_zz": [6.9, 6.9, 6.9], "supercells": {"small": {"atoms": 96, "nearest_image_Å": 8.8}, "main": {"atoms": 216, "nearest_image_Å": 10.8, "matrix": [[-3, 0, 3], [-3, 0, -3], [-3, -6, -3]], "k_point": [0.23, -0.23, -0.25]}, "large": {"atoms": 512, "nearest_image_Å": 14.4}}}, "run_times": ["search of many r²SCAN relaxations, four at a time, in the small cell, 9 runs (97 to 98 atoms): 282 to 702 s each on 16 vCPUs (AMD EPYC).", "r²SCAN relaxation, in the main cell, 48 runs: 24 to 178 s each on 8 vCPUs (AMD EPYC, Intel Xeon).", "HSE06 band edges, in the primitive cell (2 atoms): 5 s on 32 vCPUs (AMD EPYC).", "r²SCAN band edges, in the primitive cell, 2 runs (2 atoms): 6 to 28 s each on 32 vCPUs (AMD EPYC).", "HSE06 relaxation, in the main cell, 14 runs: 4 to 18 s each on one H100.", "r²SCAN relaxation, in the large cell, 3 runs: 4 to 6 s each on one H100.", "PBE0 relaxation, in the main cell, 3 runs: 4 to 5 s each on one H100.", "PBE0 band edges, in the primitive cell (2 atoms): 5 s on 32 vCPUs (AMD EPYC)."]}